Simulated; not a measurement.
{"formula": "VMnIrGa", "space_group": "I-4m2", "property": "magnetic ordering temperature, exchange couplings and magnons", "method": {"name": "r²SCAN linear response, with a classical Monte Carlo", "program": "The DFT code and UppASD 6.0.2"}, "notes": ["These values belong to the calculated collinear order, which may well not be the real one, and another order would have others.", "The spins are turned slightly, with all the electrons free to relax, and the energy is mapped on E = −Σ J e·e over pairs of unit vectors, so a positive J favours parallel spins.", "The response is on a k-mesh of 1,183 points, with 92 empty bands and a smearing of 0.1 eV.", "The model leaves out anisotropy, which can hold a collinear order against a small gain.", "The Curie–Weiss temperature is much rougher than an ordering temperature, and can have the wrong sign where couplings compete.", "A coupling's neighbours are the number of such pairs that an atom of its first site has, on average.", "The values leave out spin–orbit coupling.", "The remaining notes are on the crystal's structure and ground state.", "r²SCAN can give a metal moments that are too large, or that the real one lacks, and can choose the wrong order."], "caution": "Some of these results are doubtful; see the notes after them.", "values": {"curie_temperature_K": null, "mean_field_temperature_K": null, "curie_weiss_temperature_K": -1860, "model_keeps_the_order": false, "magnon_bandwidth_meV": null, "mean_spins_with_what_they_induce_μB": {"V": 1.4, "Mn": 3.19}, "chief_couplings": [{"pair": "V–Mn", "distance_Å": 2.67, "neighbours": 4, "spins": "opposed", "J_meV": -109.8}, {"pair": "V–Mn", "distance_Å": 4.68, "neighbours": 8, "spins": "opposed", "J_meV": -14.1}, {"pair": "V–Mn", "distance_Å": 5.9, "neighbours": 4, "spins": "opposed", "J_meV": 6.0}, {"pair": "V–V", "distance_Å": 3.84, "neighbours": 4, "spins": "parallel", "J_meV": 1.3}, {"pair": "V–V", "distance_Å": 4.61, "neighbours": 8, "spins": "parallel", "J_meV": -11.9}, {"pair": "V–V", "distance_Å": 5.43, "neighbours": 4, "spins": "parallel", "J_meV": -5.7}, {"pair": "Mn–Mn", "distance_Å": 3.84, "neighbours": 4, "spins": "parallel", "J_meV": -7.4}, {"pair": "Mn–Mn", "distance_Å": 4.61, "neighbours": 8, "spins": "parallel", "J_meV": -7.8}]}, "structure": {"cell": {"a": 3.843, "c": 7.437}, "sites": [["V", "2a", 0, 0, 0], ["Mn", "2c", 0, 0.5, 0.25], ["Ir", "2d", 0, 0.5, 0.75], ["Ga", "2b", 0, 0, 0.5]], "relaxed_in": "r²SCAN", "starting_structure": "a calculated one from the Open Quantum Materials Database"}, "ground_state": {"method": "r²SCAN", "program": "dft", "energy_above_hull_meV_per_atom": 40, "magnetic_order": "ferrimagnetic"}, "notes_on_the_results": {"notes": ["In this calculation it is a metal. The moment on Ir (0.17 μB) counts as induced, and not as a spin.", "All of one atom's couplings add up to: V +422, Mn +427 meV. In such a sum each counts as positive where it favours this order. The model fades them out between 7 and 14 Å, and each sum is of the faded ones, though the chief couplings are given whole. In the model, parallel spins lie 523 meV per spin above this order, with the structure held.", "Cooled in UppASD, the model ends in a spiral or canted state, 2.2 meV per spin below this order. That gain is 1.0% of the cooled state's energy. In that state the V–Mn pairs at 2.67 Å that are opposed in this order have a mean cosine of −0.92, and the V–Mn pairs at 5.90 Å that are opposed in this order have a mean cosine of −0.38.", "In a classical Monte Carlo (UppASD) the cooled state orders at 951 K, against 1660 K in mean field. Since that state isn't the collinear order that was calculated, neither of its temperatures is given as a value. In a ferrimagnet the Curie–Weiss temperature describes only the susceptibility far above the transition, and says little about the transition itself.", "The remaining notes are on the crystal's structure and ground state.", "The crystal's relaxation began in space group F-43m with 4 atoms in the primitive cell, and didn't keep that symmetry."]}, "run_times": {"this_property": ["r²SCAN single point (8 atoms, 128 k-points, spin-polarised, light settings): 11 s on 4 vCPUs (AMD EPYC).", "r²SCAN single point with exchange couplings (8 atoms, 1,183 k-points, spin-polarised): 28 min on 16 vCPUs (AMD EPYC).", "UppASD, classical Heisenberg Monte Carlo temperature scan with the model's ground state (4 spins and 820 couplings per cell, supercells of some thousands of spins): 23 s on 16 vCPUs (AMD EPYC).", "Together these used 7.7 vCPU-hours."]}}